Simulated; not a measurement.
{"material": "amorphous SiO₂/largely crystalline HfO₂ with an oxide layer of 75% Ca and 25% La", "family": "dipole layers between amorphous silica and largely crystalline hafnia", "design": {"dopant": "La", "codopant": "Ca", "share": 75}, "added_cations_1e14_per_cm2": {"Ca": 5.44, "La": 1.81}, "method": "Learned potentials made this structure. NEP89 quenched the two films, and PET-MAD relaxed them, and then, with every mass set to 25 u, melted the middle of the stack at 5000 K, held it at 3200 K for 4.5 ps, cooled it to 1400 K in 9 ps and then to 100 K, and relaxed it. r²SCAN at 500 eV (PAW, Γ point, dipole correction) then relaxed it for up to 12 steps, towards 0.12 eV/Å. Atoms tagged 0 stayed where the potentials put them, and those tagged 2 moved as one body. The undoped stacks' and crystalline oxides' values were calculated beforehand in the DFT code, with the same PAW files. A threshold shift is the vacuum step of a blank, which is the same stack with a layer of HfO₂, less this stack's.", "check_against_measurements": "This method missed its check: for six elements, differences between mean shifts were 0.32 V off, where 0.25 was allowed and predicting no change gives 0.44. That supports a large change's direction, and not its size. The other quantities are unchecked. No measured shift was compared for Ca.", "limits": "There is no silicon channel, gate metal or fixed charge, and the layer was put at the interface by hand. The potentials have no explicit long-range electrostatics. PET-MAD's energies favour large dipoles more than r²SCAN's do, so it probably exaggerates differences between layers. The slab's free faces can set its gap. The melt's height is fixed by an assumed volume for each oxide, which the added thickness mostly repeats.", "note": "This is one small glass. Its step scatters from glass to glass by 0.6 to 1.2 V, depending on the layer, so only the mean of many is a prediction. A state's shares are as the DFT code divides it among the atoms, and another division would give other shares.", "zero_of_the_shifts": "The blank only adds HfO₂ to HfO₂, which should shift nothing, yet its vacuum step lies 0.26 ± 0.05 V from that of the stack with no layer, for an unknown cause. So the zero of these shifts is unsure by about that much, and those from the blank were mostly more negative than the measured ones.", "threshold_shift_of_all_cells_V": {"mean": -0.811, "standard_error": 0.077, "cells": 128, "mean_from_the_stack_with_no_layer": -0.547}, "r2SCAN": {"vacuum_step_hafnia_less_silica_eV": -0.693, "slab_gap_eV": 4.273, "highest_filled_state_shares": {"O": 0.96, "Si": 0.0, "Hf": 0.04, "Ca": 0.0, "La": 0.0}, "lowest_empty_state_shares": {"O": 0.39, "Si": 0.0, "Hf": 0.6, "Ca": 0.0, "La": 0.01}, "threshold_shift_V": -0.273, "largest_force_left_eV_per_angstrom": 0.108, "dopants": {"Ca": {"effective_coordination_number": 4.89, "oxygen_bond_angstrom": 2.35, "share_of_its_oxygens_on_Si": 0.64, "share_of_its_oxygens_on_Hf": 0.68}, "La": {"effective_coordination_number": 6.31, "oxygen_bond_angstrom": 2.513, "share_of_its_oxygens_on_Si": 0.5, "share_of_its_oxygens_on_Hf": 0.86}}, "Si_O_Si_bridges": 37, "oxygens_on_one_Si": 22, "O_O_bonds": 0}, "HSE06_on_that_structure": {"vacuum_step_hafnia_less_silica_eV": -0.786, "slab_gap_eV": 5.355}, "structure_from_the_learned_potentials": {"cell_angstrom": [10.5, 10.5, 29.0], "elements": "O Si Si Si O O O Si O O O O O O O Si O O Si Si O O Si O O Si O O Si O Si O Si O Si O O O Si O O O O O Si Si O O O Si O O O O Si O O Si O O O O O Si O Si O Si Si Si O O O O Hf O O O Hf Hf O Hf O Hf Hf O O Hf O O O O Hf O O O O Hf Hf O O O Hf O O Hf O O O O Hf O Hf Hf O O Hf Hf Hf O O O O O O O O O Hf O O Hf Hf Hf Hf O O O O Hf O O O O O O Ca O Ca O O O O Ca La O La Ca Ca O Ca", "tags": "00010101100101010011101101110001011110000001000010010101011110101100010112121211111222221212111212222222112122211212121121221211112122121122211111111111111111111", "positions_angstrom": [[7.743, 0.365, 5.682], [9.655, 6.299, 8.301], [7.18, 1.645, 6.557], [10.29, 6.469, 13.721], [1.966, 5.513, 5.884], [5.581, 4.297, 11.376], [10.245, 7.582, 7.516], [2.202, 9.817, 10.422], [2.407, 3.402, 9.772], [6.762, 8.245, 5.488], [7.498, 1.3, 8.135], [2.099, 0.906, 10.847], [8.402, 5.485, 7.65], [4.748, 1.446, 11.689], [0.429, 5.288, 8.222], [4.102, 0.6, 17.427], [3.124, 0.401, 6.909], [3.268, 7.054, 7.646], [10.485, 8.991, 12.361], [0.812, 4.081, 15.303], [9.213, 6.932, 14.812], [9.973, 4.476, 5.931], [5.577, 5.9, 11.229], [3.322, 0.254, 13.617], [5.882, 6.712, 7.475], [8.686, 6.814, 11.297], [3.571, 9.444, 11.178], [7.204, 10.426, 10.257], [1.796, 0.036, 7.778], [5.55, 1.588, 6.358], [4.544, 6.226, 8.233], [9.008, 8.354, 11.841], [3.195, 3.532, 8.325], [9.291, 6.659, 9.821], [7.033, 2.336, 14.291], [3.818, 2.199, 17.499], [9.503, 5.9, 12.386], [1.057, 1.199, 8.673], [6.973, 10.341, 8.684], [4.412, 6.795, 5.348], [4.245, 4.676, 7.851], [9.366, 8.758, 5.496], [4.045, 2.17, 8.434], [0.972, 2.652, 14.535], [7.913, 9.271, 6.077], [8.308, 4.665, 6.253], [7.144, 5.593, 5.449], [2.264, 9.379, 8.824], [0.863, 5.368, 14.244], [2.872, 6.86, 6.069], [5.365, 10.351, 8.326], [4.821, 6.36, 9.836], [7.734, 9.245, 7.726], [0.904, 9.072, 11.045], [6.051, 6.814, 5.863], [0.053, 2.599, 10.782], [7.751, 3.126, 6.227], [4.21, 0.02, 12.245], [5.711, 1.415, 14.477], [0.618, 7.83, 13.328], [7.103, 6.539, 11.269], [1.903, 3.441, 7.313], [5.441, 9.652, 12.895], [0.908, 4.65, 6.79], [1.987, 4.341, 16.404], [4.741, 6.756, 14.125], [0.64, 10.018, 6.807], [0.274, 8.526, 6.316], [4.538, 0.976, 7.476], [1.345, 2.122, 10.015], [1.712, 7.989, 5.678], [10.152, 10.366, 13.124], [9.871, 9.582, 16.366], [2.213, 5.716, 21.83], [4.937, 10.054, 14.884], [10.186, 2.221, 21.624], [1.04, 7.629, 20.018], [2.214, 9.217, 21.833], [4.205, 5.616, 19.62], [2.589, 9.175, 19.616], [9.295, 10.168, 19.171], [7.459, 6.019, 19.043], [7.007, 9.328, 15.002], [3.68, 9.215, 23.231], [6.344, 0.472, 22.129], [7.459, 2.223, 21.831], [4.932, 5.721, 21.646], [6.344, 7.47, 22.129], [3.262, 10.434, 16.192], [4.975, 0.469, 23.603], [8.698, 1.998, 18.243], [7.79, 3.972, 23.647], [7.574, 9.222, 19.656], [2.17, 5.479, 18.743], [0.765, 3.647, 19.772], [7.457, 9.222, 21.834], [0.207, 6.734, 17.528], [3.68, 2.215, 23.231], [8.936, 2.22, 23.211], [10.229, 7.471, 23.578], [7.788, 0.473, 23.646], [10.185, 5.72, 21.624], [3.679, 5.715, 23.228], [4.931, 9.221, 21.648], [8.985, 4.7, 18.819], [10.334, 1.681, 19.402], [2.532, 7.465, 23.647], [6.573, 0.343, 19.97], [2.532, 3.966, 23.646], [4.975, 7.467, 23.604], [1.1, 0.466, 22.112], [4.077, 5.398, 14.791], [8.42, 3.561, 17.124], [1.1, 3.965, 22.109], [3.65, 7.558, 19.24], [2.531, 0.465, 23.652], [5.717, 4.904, 16.075], [8.936, 5.719, 23.211], [2.289, 3.398, 18.237], [6.366, 3.83, 14.391], [10.23, 3.967, 23.58], [6.243, 6.628, 14.848], [10.227, 0.47, 23.579], [4.975, 3.969, 23.605], [7.371, 5.85, 16.992], [4.932, 2.222, 21.648], [3.845, 0.044, 18.911], [4.62, 5.647, 17.604], [0.192, 5.814, 19.374], [9.021, 7.274, 19.509], [2.214, 2.214, 21.833], [7.724, 7.681, 15.806], [1.099, 7.466, 22.109], [8.936, 9.22, 23.211], [10.196, 8.62, 18.099], [7.459, 5.721, 21.832], [5.586, 0.195, 16.913], [6.217, 4.589, 19.828], [7.79, 7.47, 23.646], [6.344, 3.971, 22.13], [10.185, 9.22, 21.624], [9.877, 4.208, 15.993], [1.22, 0.372, 20.05], [0.962, 1.876, 17.744], [7.669, 1.988, 12.804], [4.078, 8.045, 14.851], [7.848, 0.302, 16.758], [1.642, 9.056, 17.829], [5.515, 2.394, 19.256], [4.804, 6.594, 12.516], [7.726, 8.539, 17.676], [8.197, 2.13, 15.419], [6.424, 3.4, 17.171], [7.542, 10.061, 12.497], [1.111, 0.406, 15.538], [3.668, 3.706, 19.664], [2.569, 6.831, 16.85], [9.982, 2.19, 12.783], [4.418, 3.206, 13.089], [6.403, 7.496, 19.999], [6.511, 2.246, 10.674]]}, "structure_after_r2SCAN": {"cell_angstrom": [10.5, 10.5, 29.0], "elements": "O Si Si Si O O O Si O O O O O O O Si O O Si Si O O Si O O Si O O Si O Si O Si O Si O O O Si O O O O O Si Si O O O Si O O O O Si O O Si O O O O O Si O Si O Si Si Si O O O O Hf O O O Hf Hf O Hf O Hf Hf O O Hf O O O O Hf O O O O Hf Hf O O O Hf O O Hf O O O O Hf O Hf Hf O O Hf Hf Hf O O O O O O O O O Hf O O Hf Hf Hf Hf O O O O Hf O O O O O O Ca O Ca O O O O Ca La O La Ca Ca O Ca", "tags": "00010101100101010011101101110001011110000001000010010101011110101100010112121211111222221212111212222222112122211212121121221211112122121122211111111111111111111", "positions_angstrom": [[7.743, 0.365, 5.682], [9.655, 6.299, 8.301], [7.18, 1.645, 6.557], [10.462, 6.134, 13.573], [1.966, 5.513, 5.884], [5.595, 4.121, 11.249], [10.245, 7.582, 7.516], [2.177, 9.761, 10.419], [2.411, 3.373, 9.775], [6.762, 8.245, 5.488], [7.498, 1.3, 8.135], [2.046, 0.844, 10.87], [8.402, 5.485, 7.65], [4.841, 1.24, 11.629], [0.429, 5.288, 8.222], [4.232, 0.161, 17.273], [3.124, 0.401, 6.909], [3.268, 7.054, 7.646], [10.57, 8.733, 12.356], [1.005, 3.721, 15.103], [9.378, 6.532, 14.674], [9.973, 4.476, 5.931], [5.622, 5.72, 11.157], [3.436, -0.012, 13.55], [5.882, 6.712, 7.475], [8.738, 6.614, 11.298], [3.568, 9.334, 11.081], [7.249, 10.355, 10.238], [1.796, 0.036, 7.778], [5.55, 1.588, 6.358], [4.544, 6.226, 8.233], [9.063, 8.121, 11.92], [3.195, 3.532, 8.325], [9.294, 6.655, 9.803], [7.155, 1.996, 14.124], [3.966, 1.761, 17.311], [9.635, 5.624, 12.238], [1.057, 1.199, 8.673], [6.973, 10.341, 8.684], [4.412, 6.795, 5.348], [4.245, 4.676, 7.851], [9.366, 8.758, 5.496], [4.045, 2.17, 8.434], [1.196, 2.314, 14.321], [7.913, 9.271, 6.077], [8.308, 4.665, 6.253], [7.144, 5.593, 5.449], [2.264, 9.379, 8.824], [1.05, 5.031, 14.067], [2.872, 6.86, 6.069], [5.365, 10.351, 8.326], [4.871, 6.306, 9.817], [7.734, 9.245, 7.726], [0.905, 8.944, 11.002], [6.051, 6.814, 5.863], [0.039, 2.57, 10.753], [7.751, 3.126, 6.227], [4.304, -0.191, 12.161], [5.894, 1.02, 14.342], [0.767, 7.522, 13.21], [7.164, 6.316, 11.273], [1.903, 3.441, 7.313], [5.499, 9.35, 12.734], [0.908, 4.65, 6.79], [2.164, 3.929, 16.223], [4.848, 6.421, 14.03], [0.64, 10.018, 6.807], [0.274, 8.526, 6.316], [4.538, 0.976, 7.476], [1.346, 2.097, 10.02], [1.712, 7.989, 5.678], [10.307, 10.093, 13.164], [9.991, 9.13, 16.161], [2.347, 5.23, 21.606], [5.06, 9.682, 14.751], [10.32, 1.735, 21.399], [1.188, 7.158, 19.806], [2.348, 8.731, 21.608], [4.338, 5.155, 19.429], [2.729, 8.714, 19.423], [9.429, 9.723, 18.946], [7.594, 5.54, 18.838], [7.135, 8.954, 14.796], [3.813, 8.729, 23.006], [6.478, -0.014, 21.904], [7.593, 1.738, 21.607], [5.065, 5.236, 21.422], [6.478, 6.984, 21.904], [3.388, 9.992, 16.058], [5.108, -0.017, 23.379], [8.869, 1.562, 17.999], [7.924, 3.486, 23.423], [7.712, 8.754, 19.438], [2.321, 5.015, 18.574], [0.905, 3.17, 19.554], [7.59, 8.736, 21.609], [0.37, 6.282, 17.323], [3.813, 1.729, 23.006], [9.07, 1.735, 22.987], [10.362, 6.985, 23.354], [7.922, -0.012, 23.422], [10.319, 5.234, 21.399], [3.812, 5.23, 23.004], [5.065, 8.735, 21.423], [9.137, 4.252, 18.612], [10.475, 1.206, 19.183], [2.665, 6.979, 23.422], [6.728, -0.121, 19.755], [2.665, 3.48, 23.422], [5.109, 6.981, 23.379], [1.234, -0.02, 21.887], [4.215, 5.037, 14.651], [8.603, 3.139, 16.909], [1.233, 3.48, 21.884], [3.776, 7.104, 18.988], [2.665, -0.021, 23.427], [5.897, 4.529, 15.908], [9.07, 5.234, 22.986], [2.436, 2.951, 18.041], [6.472, 3.474, 14.204], [10.364, 3.481, 23.355], [6.368, 6.278, 14.679], [10.361, -0.016, 23.354], [5.109, 3.483, 23.38], [7.557, 5.45, 16.776], [5.066, 1.736, 21.423], [3.98, -0.394, 18.754], [4.799, 5.201, 17.442], [0.337, 5.358, 19.155], [9.147, 6.826, 19.27], [2.348, 1.728, 21.608], [7.87, 7.316, 15.607], [1.233, 6.981, 21.884], [9.069, 8.734, 22.987], [10.344, 8.171, 17.882], [7.592, 5.235, 21.607], [5.722, -0.217, 16.755], [6.373, 4.099, 19.631], [7.923, 6.984, 23.421], [6.478, 3.485, 21.905], [10.318, 8.734, 21.399], [10.059, 3.803, 15.776], [1.351, -0.109, 19.825], [1.117, 1.424, 17.53], [7.794, 1.711, 12.636], [4.196, 7.692, 14.779], [7.994, -0.106, 16.561], [1.783, 8.604, 17.635], [5.686, 1.937, 19.037], [4.824, 6.376, 12.427], [7.816, 8.137, 17.458], [8.364, 1.761, 15.199], [6.613, 3.002, 16.958], [7.59, 9.836, 12.436], [1.262, 0.022, 15.34], [3.822, 3.244, 19.466], [2.742, 6.426, 16.706], [10.089, 1.904, 12.72], [4.439, 2.986, 13.001], [6.534, 7.011, 19.779], [6.623, 2.133, 10.651]]}, "run_times": ["melt and quench of 2 cells with the learned potential PET-MAD, 64 runs (161 atoms): 1,942 to 5,912 s each on 4 vCPUs (AMD EPYC, Intel Xeon).", "r²SCAN relaxation, 128 runs (161 atoms): 113 to 760 s each on 16 vCPUs (AMD EPYC, Intel Xeon).", "HSE06 single point, 4 runs (161 atoms): 579 to 783 s each on 16 vCPUs (AMD EPYC, Intel Xeon)."]}